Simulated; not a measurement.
{"formula": "Mn2Fe21B6", "space_group": "Fm-3m", "property": "magnetocrystalline anisotropy and orbital moments", "method": {"name": "r²SCAN with spin–orbit coupling, by second variation with a local stand-in for r²SCAN's exchange–correlation kernel in the spins' response", "program": "dft", "known_error": "We haven't tested its orbital moments against measurements."}, "notes": ["In the calculated order, spins are parallel out to 2.37 Å, and opposed in all of the Fe2–Mn pairs at 2.48 Å and in none of the Fe1–Fe3 pairs at 2.59 Å. An element's sites are numbered as they come in the structure. The real crystal's pattern can be another.", "Orbital moments are means over a site's atoms, within atomic spheres, in second variation, and positive where parallel to the atom's spin.", "The finest k-mesh has 125 points, with 168 empty bands and a smearing of 0.1 eV.", "The remaining notes are on the crystal's structure and ground state.", "r²SCAN puts the magnetic metals Cr, Fe and Co too low in energy beside many of their compounds, so one that has been made can seem unstable, most of all where that element is among its competing phases.", "r²SCAN can give a metal moments that are too large, or that the real one lacks, and can choose the wrong order."], "caution": "The crystal's structure or ground state is in some doubt; see the notes after the results.", "structure": {"cell": {"a": 10.677}, "sites": [["Mn", "8c", 0.25, 0.25, 0.25], ["Fe", "4a", 0, 0, 0], ["Fe", "32f", 0.3841, 0.3841, 0.3841], ["Fe", "48h", 0, 0.1715, 0.1715], ["B", "24e", 0.2755, 0, 0]], "relaxed_in": "r²SCAN", "starting_structure": "a calculated one from the Alexandria database"}, "values": {"anisotropy_constant_MJ_per_m3": null, "spin_magnetisation_T": 1.62, "orbital_moments_μB": {"spins along a": {"Mn": 0.008, "Fe1": 0.053, "Fe2": 0.048, "Fe3": 0.049}}}, "ground_state": {"method": "r²SCAN", "program": "dft", "energy_above_hull_meV_per_atom": 52, "magnetic_order": "ferrimagnetic", "kind_of_order_is_decided_in_this_method": false}, "notes_on_the_results": {"notes": ["Spin–orbit coupling is added to the collinear state by second variation. In r²SCAN the spin moments within atomic spheres are Mn −3.80, Fe1 3.16, Fe2 2.20, Fe3 2.59, B −0.19 μB.", "The crystal and its order are cubic, so to second order in the coupling no direction is favoured. The fourth-order constant that is left isn't calculated. In a metal it is usually some hundredths of a MJ/m³, but can be much more where an atom has a large orbital moment.", "The remaining notes are on the crystal's structure and ground state.", "The magnetic order is undecided, since the lowest states are too close to rank with confidence."]}, "run_times": {"this_property": ["r²SCAN single point with force-theorem magnetic anisotropy (29 atoms, 5×5×5 k-mesh, spin-polarised): 71 s on 16 vCPUs (AMD EPYC)."]}}